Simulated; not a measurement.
{"formula": "Fe6NiP4", "space_group": "P-6m2", "property": "Bader charges", "method": {"name": "r²SCAN, with Bader's analysis of the density", "program": "our DFT code", "known_error": "In our tests on over 100 crystals, our DFT code's and VASP's mean charges of an element differed by 0.01 e in the median, and by about 0.3 e at most, in perchlorates, where our DFT code's match a calculation with all the electrons."}, "notes": ["Sites are numbered by element in the order of the structure's list, and are given only where an element's atoms differ by 0.05 e or more.", "A range is over the atoms of one site, which the magnetic order or its distortion makes unlike.", "A Bader charge is not an oxidation state: in a salt it's usually smaller, and in an alloy it also counts how the atoms share the space.", "Our own script averages the atoms' charges, and gives any maximum of the density on a bond between two like atoms of a non-metal or metalloid to those atoms.", "Electrons between the atoms, as in an electride, count as an atom's unless the density has a maximum there.", "The remaining notes are on the crystal's structure and ground state.", "r²SCAN puts the magnetic metals Cr, Fe and Co too low in energy beside many of their compounds, so one that has been made can seem unstable, most of all where that element is among its competing phases.", "r²SCAN can give a metal moments that are too large, or that the real one lacks, and can choose the wrong order."], "caution": "The crystal's structure or ground state is in some doubt; see the notes after the results.", "values": {"mean_charges_e": {"Fe": 0.43, "Ni": 0.34, "P": -0.73}, "charges_of_unlike_sites_e": {"Fe1": 0.54, "Fe2": {"from": 0.29, "to": 0.36}, "P1": -0.87, "P2": {"from": -0.7, "to": -0.64}}, "mean_basin_volumes_Å3": {"Fe": 9.8, "Ni": 10.8, "P": 13.9}}, "structure": {"cell": {"a": 6.764, "c": 3.165}, "sites": [["Fe", "3j", 0.5385, 0.4615, 0], ["Fe", "3k", 0.1972, 0.8028, 0.5], ["Ni", "1a", 0, 0, 0], ["P", "1c", "1/3", "2/3", 0], ["P", "3k", 0.8312, 0.1688, 0.5]], "relaxed_in": "r²SCAN", "starting_structure": "a calculated one from the Alexandria database"}, "ground_state": {"method": "r²SCAN", "program": "our DFT code", "energy_above_hull_meV_per_atom": 107, "magnetic_order": "antiferromagnetic", "kind_of_order_is_decided_in_this_method": false}, "notes_on_the_results": {"notes": ["The remaining notes are on the crystal's structure and ground state.", "The magnetic order is undecided, since the lowest states are too close to rank with confidence.", "In its magnetic order, a distortion strains the crystal by up to 0.6% and shifts atoms by up to 0.07 Å, which is averaged out in the structure that is given."]}, "run_times": {"this_property": ["Our DFT code, r²SCAN single point with Bader charges (22 atoms, 512 k-points, spin-polarised): 2.5 min on 16 vCPUs (AMD EPYC)."]}}